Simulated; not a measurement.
{"formula": "CsK2AgI4", "space_group": "Cmcm", "property": "Bader charges", "method": {"name": "r²SCAN+rVV10, with Bader's analysis of the density", "program": "our DFT code", "known_error": "In our tests on over 100 crystals, our DFT code's and VASP's mean charges of an element differed by 0.01 e in the median, and by about 0.3 e at most, in perchlorates, where our DFT code's match a calculation with all the electrons."}, "notes": ["Sites are numbered by element in the order of the structure's list, and are given only where an element's atoms differ by 0.05 e or more.", "A Bader charge is not an oxidation state: in a salt it's usually smaller, and in an alloy it also counts how the atoms share the space.", "Our own script averages the atoms' charges, and gives any maximum of the density on a bond between two like atoms of a non-metal or metalloid to those atoms.", "The values leave out spin–orbit coupling.", "The remaining notes are on the crystal's structure and ground state.", "r²SCAN+rVV10 puts Cu's and Ag's filled d levels too high, so such a compound's gap is typically 1 to 2 eV too narrow, and can close.", "With spin–orbit coupling a gap in r²SCAN+rVV10 is usually too narrow, so it needn't be nearer the real one than the gap without."], "structure": {"cell": {"a": 4.879, "b": 16.592, "c": 17.07}, "sites": [["Cs", "4c", 0, 0.1105, 0.25], ["K", "8f", 0, 0.3681, 0.0558], ["Ag", "4c", 0, 0.8388, 0.25], ["I", "4a", 0, 0, 0], ["I", "4c", 0, 0.4313, 0.25], ["I", "8f", 0, 0.2682, 0.6203]], "relaxed_in": "r²SCAN+rVV10", "starting_structure": "a calculated one from the Alexandria database"}, "values": {"mean_charges_e": {"Cs": 0.83, "K": 0.82, "Ag": 0.31, "I": -0.7}, "charges_of_unlike_sites_e": {"I1": -0.83, "I2": -0.59, "I3": -0.69}, "mean_basin_volumes_Å3": {"Cs": 42.4, "K": 22.2, "Ag": 25.5, "I": 57.6}}, "ground_state": {"method": "r²SCAN+rVV10", "program": "our DFT code", "energy_above_hull_meV_per_atom": 15, "magnetic_order": "none"}, "run_times": {"this_property": ["Our DFT code, r²SCAN+rVV10 single point with Bader charges (16 atoms, 80 k-points): 22 s on 16 vCPUs (Intel Xeon)."]}}